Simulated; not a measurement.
{"formula": "Tl2CuAuSe4", "space_group": "I-4", "property": "Mössbauer parameters", "of": {"nucleus": "197Au"}, "method": {"name": "r²SCAN+rVV10", "program": "dft", "known_error": "Those of linear gold(I) were 11 to 38% too small, and those of square-planar gold(III) up to 1.9 mm/s off, most of all where the measured one is near zero."}, "notes": ["Spin–orbit coupling is left out, which can move the gradients at and beside Tl and Au. In our tests it moved some heavy elements' by next to nothing, and Bi's in Bi₂Se₃ by over half.", "The line was fitted to shifts from −1.47 to +2.45 mm/s, so one outside that range may be further off.", "The remaining notes are on the crystal's structure and ground state.", "r²SCAN+rVV10 puts Cu's and Ag's filled d levels too high, so such a compound's gap is typically 0.6 to 1.1 eV too narrow, and can close."], "values": {"sites": {"Au": {"isomer_shift_mm_per_s": null, "quadrupole_splitting_mm_per_s": -0.25, "Vzz_1e21_V_per_m2": -2.38, "asymmetry": 0, "Vzz_axis": "along c"}}}, "structure": {"cell": {"a": 5.951, "c": 12.099}, "sites": [["Tl", "2a", 0, 0, 0], ["Tl", "2c", 0, 0.5, 0.25], ["Cu", "2b", 0, 0, 0.5], ["Au", "2d", 0, 0.5, 0.75], ["Se", "8g", 0.2175, 0.2355, 0.6189]], "relaxed_in": "r²SCAN+rVV10", "starting_structure": "a calculated one from the Open Quantum Materials Database"}, "ground_state": {"method": "r²SCAN+rVV10", "program": "dft", "energy_above_hull_meV_per_atom": 88, "magnetic_order": "none"}, "notes_on_the_results": {"notes": ["The parameters are for atoms at rest. Velocities are for the γ ray of 77.3 keV. The splitting has the sign of eQVzz, for the ground level's tabulated quadrupole moment Q of +547 mb (Stone, IAEA, INDC(NDS)-0833, 2021).", "At Au the isomer shift comes out as −1.62 mm/s.", "By Löwdin's projections in the DFT code, Au's d orbitals hold 9.75 electrons, and dxy + dx²−y² − (dxz + dyz)/2 − dz² is +0.02, with z along the axis of Vzz. These counts move charge from anions to cations, so they compare only between sites with like neighbours, and to about 0.03 electron. A positive imbalance makes Vzz more positive, but uneven p orbitals, which aren't counted, often outweigh it.", "The isomer shift is against a source in Pt, from the density at the nucleus by a straight line that is fitted to the measured shifts of 12 sites. It misses those by nearly a fifth of their range, so the shift isn't given as a value."]}, "run_times": {"this_property": ["r²SCAN+rVV10 single point with electric field gradients (8 atoms, 2,000 k-points): 1.8 min on 4 vCPUs (Intel Xeon).", "r²SCAN+rVV10 single point with electric field gradients on a coarser k-mesh as a check (8 atoms, 864 k-points): 2.2 min on 4 vCPUs (Intel Xeon).", "r²SCAN+rVV10 single point (8 atoms, 432 k-points): 26 s on 16 vCPUs (Intel Xeon).", "Together these used 23 vCPU-minutes."]}}